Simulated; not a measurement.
{"material": "amorphous TiO₂", "defect": "interstitial Na", "method": "These results are calculated by density functional theory, in the hybrid HSE06 unless a key names another functional. The film is modelled by 6 periodic cells, with no surface, which were chosen from 8 for a low energy and a wide gap. First the learned potential PET-MAD-S 1.6 quenched them from the melt at about 50 K/ps, with springs to keep hot anions from pairing. r²SCAN then aged each by keeping whichever of over 100 local disturbances lowered it, and r²SCAN+rVV10 relaxed it to zero stress. Plain r²SCAN then relaxed its atoms once more. Each site is a random hollow of a cell. The film only relaxes about the defect, and isn't melted or annealed with it, so an impurity that was there during growth may be bonded otherwise. The search can move the defect by a bond or more, and to another place at each charge. Our plane-wave PAW DFT code relaxed each charge at fixed volume and spin, first in r²SCAN (500 eV) from distorted starts and from the neighbouring charges' structures, and then in HSE06 (450 eV) from the best of those, at Γ. Spin–orbit coupling and zero-point motion are left out. Charged cells have Kumagai and Oba's correction, and vertical levels that of Gake et al., both in our own code, with the film's dielectric constants from perturbation theory in r²SCAN, at Γ in one to three of its cells.", "known_error": "In our tests, mostly on vacancies, H and main-group guests in oxides and nitrides, a site's thermodynamic level in HSE06 moved by 0.05 eV in VASP at the same structures (root mean square), by 0.2 in a cell four times as large, and by 0.2 with 60% more starts, which moved a mean of six sites by 0.1. Most hardly moved, and a few by 1 eV or more. Those starts moved HSE06's vertical levels by 0.4 eV, and formation energies in both HSE06 and r²SCAN by 0.2, apart from two sites in Si₃N₄. Where we compared them, HSE06's gaps of such cells lay from about 1.5 eV under measured ones (SiO₂ and AlN) to about 1 over (Nb₂O₅), so whether a level near an edge is in a real film's gap isn't settled.", "check_against_measurements": "In HSE06, eleven vertical levels in amorphous oxides were 0.9 eV from measured absorption, photoemission and detrapping energies (root mean square), which misses our bar of 0.6, though an absorption also has the attraction that these leave out. The error in a change was 1.2 eV, against 2.1 for predicting none. HSE06's thermodynamic levels in two silicate glasses failed against redox potentials in melts: under 80% of pairs were in order, and changes were worse than predicting none. A melt compensates each charge and these cells don't, and the errors follow the defect's charge, by about 1 eV for each unit.", "definitions": "A level is the Fermi level at which two relaxed charges are equal in energy, whatever barrier lies between them. A vertical level keeps the atoms of its first charge, and has no attraction between electron and hole. Each method's edges are its own highest filled and lowest empty levels of the same cell with nothing added. They can be tail states, and they and the film's own traps can lie on the miscoordinated atoms that a fast quench leaves. U is the level at which a charge gains an electron less that at which it loses one. It is given only at sites where every carrier is on or beside the defect, and the spin on the Na changes in both steps with no bond between anions made or broken, so its mean needn't be the difference of the mean levels. A carrier counts as spread if under about half of it lies in a sphere of 15 atoms' volume. So small a cell can't hold a shallow, hydrogen-like state. A state with no unpaired electron is spin-restricted. Each method has its own state of each charge, which is the lowest that it found, except that one with a spread carrier has to be 0.7 eV lower to count, and one with a carrier trapped elsewhere 0.5 eV. Charges that weren't tried can be lower, as the film itself can trap further carriers. A bond is any contact within 0.45 Å of the covalent radii's sum that no third atom bridges at over 80°. Formation energies have the Fermi level at the method's own valence edge, and exchange atoms with bcc Na. They leave out what the glass itself gained, where undoing the defect shows a gain. If the Na held all the change, its formal valence would be the charge. An atom's spin or share is that in its Voronoi cell.", "charges_tried": ["+1", "0"], "site": "3 of 6", "place_angstrom": [3.45, 3.08, 1.92], "the_host_cells_atoms_by_number_of_bonds_in_r2scan": {"O": {"2": 15, "3": 51, "4": 6}, "Ti": {"5": 11, "6": 23, "7": 2}}, "structure_before_relaxing_made_from_the_r2scan_host": {"lattice_angstrom": [[10.487, 0.106, 0.014], [0.114, 10.981, 0.241], [0.017, 0.239, 10.713]], "positions_angstrom": {"O1": [6.76, 10.45, 10.22], "O2": [5.53, 4.83, 2.28], "O3": [4.77, 5.55, 10.15], "O4": [4.25, 8.07, 8.54], "O5": [6.57, 1.28, 1.33], "O6": [2.35, 3.66, 6.35], "O7": [2.44, 10.53, 4.53], "O8": [7.01, 5.62, 9.1], "O9": [0.89, 9.74, 0.11], "O10": [2.96, 9.18, 2.09], "O11": [5.14, 6.14, 7.32], "O12": [2.54, 11.28, 7.85], "O13": [1.26, 11.02, 2.43], "O14": [10.51, 5.24, 1.99], "O15": [5.25, 8.4, 5.93], "O16": [8.03, 5.24, 6.68], "O17": [10.33, 3.77, 10.89], "O18": [1.51, 1.32, -0.18], "O19": [10.34, 4.93, 7.31], "O20": [3.52, 6.74, 1.22], "O21": [10.3, 7.32, 6.8], "O22": [0.78, 2.41, 7.95], "O23": [7.03, 9.34, 4.1], "O24": [3.74, 6.77, 4.85], "O25": [6.07, 3.58, 7.82], "O26": [4.7, 3.18, 0.64], "O27": [0.74, 2.7, 3.22], "O28": [9.84, 6.08, 9.46], "O29": [2.83, 9.12, 6.83], "O30": [0.33, 7.08, 0.6], "O31": [8.21, 10.33, 1.95], "O32": [8.21, 3.77, 2.57], "O33": [4.35, 1.87, 6.59], "O34": [9.52, 1.55, 1.7], "O35": [2.28, 6.34, 6.64], "O36": [9.49, 0.78, 10.05], "O37": [1.32, 7.17, 3.48], "O38": [3.7, 0.89, 0.93], "O39": [1.83, 5.41, 9.43], "O40": [3.73, 10.24, 10.18], "O41": [3.15, 4.97, 3.31], "O42": [10.23, 10.97, 6.58], "O43": [1.46, 1.49, 5.5], "O44": [0.58, 9.13, 5.17], "O45": [6.75, 1.93, 5.93], "O46": [3.51, 2.12, 3.72], "O47": [2.32, 4.02, 0.86], "O48": [6.95, 8.31, 8.52], "O49": [8.75, 9.08, 10.48], "O50": [0.47, 4.95, 4.96], "O51": [6.54, 6.06, 4.81], "O52": [5.69, 9.83, 1.75], "O53": [7.14, 3.56, 0.11], "O54": [5.52, 7.39, 3.0], "O55": [8.14, 7.61, 2.1], "O56": [1.34, 7.93, 8.83], "O57": [5.59, 1.83, 9.49], "O58": [9.43, 2.62, 5.8], "O59": [5.1, 4.12, 5.14], "O60": [5.49, 11.17, 4.68], "O61": [5.88, 7.73, 0.26], "O62": [5.42, 10.62, 7.65], "O63": [3.34, 3.02, 9.01], "O64": [6.24, 2.22, 3.41], "O65": [7.73, 0.83, 7.91], "O66": [9.6, 9.26, 8.29], "O67": [8.37, 7.79, 5.57], "O68": [8.86, 3.25, 8.81], "O69": [8.22, 0.63, 4.18], "O70": [10.38, 9.05, 2.5], "O71": [9.11, 6.4, 3.88], "O72": [7.87, 10.01, 6.6], "Ti73": [10.1, 7.09, 2.41], "Ti74": [6.88, 0.27, 3.06], "Ti75": [0.61, 5.41, 10.81], "Ti76": [2.98, 2.71, 10.76], "Ti77": [8.49, 1.1, 5.98], "Ti78": [5.48, 0.38, 0.22], "Ti79": [4.95, 5.67, 3.89], "Ti80": [7.42, 7.51, 3.91], "Ti81": [9.43, 6.11, 5.74], "Ti82": [3.8, 7.49, 6.71], "Ti83": [4.58, 8.16, 1.65], "Ti84": [1.9, 1.37, 3.67], "Ti85": [1.07, 6.27, 8.04], "Ti86": [3.83, 9.94, 8.34], "Ti87": [7.85, 9.9, 8.75], "Ti88": [0.51, 3.39, 6.18], "Ti89": [2.47, 10.56, 0.81], "Ti90": [1.44, 9.22, 3.44], "Ti91": [6.04, 1.59, 7.64], "Ti92": [1.59, 10.61, 6.23], "Ti93": [5.01, 2.14, 4.78], "Ti94": [0.11, 8.61, 9.93], "Ti95": [6.15, 4.94, 6.49], "Ti96": [5.8, 7.1, 9.22], "Ti97": [2.7, 2.28, 7.46], "Ti98": [3.92, 4.97, 1.14], "Ti99": [9.79, -0.08, 1.13], "Ti100": [6.17, 9.84, 5.77], "Ti101": [9.58, 9.05, 6.4], "Ti102": [9.91, 3.35, 2.09], "Ti103": [5.78, 3.96, 9.72], "Ti104": [6.61, 3.27, 1.87], "Ti105": [2.11, 5.84, 4.5], "Ti106": [8.69, 4.97, 8.52], "Ti107": [7.34, 8.94, 0.95], "Ti108": [10.29, 2.3, 9.58], "Na109": [3.45, 3.08, 1.92]}}, "gap_in_hse06_ev": 4.27, "gap_in_r2scan_ev": 3.01, "levels": [{"charges": "+1/0", "above_valence_edge_in_hse06_ev": 3.55, "below_conduction_edge_in_hse06_ev": 0.72, "above_valence_edge_in_r2scan_ev": 2.84, "notes_on_hse06": ["Here a carrier lies mainly on the film's atoms beyond the defect's first neighbours at charge 0, in a trap that the film has anyway or that the defect made."]}], "states_in_hse06": [{"charge": "+1", "unpaired_electrons": 0, "lowest_of_the_charges_tried_at_fermi_levels": "below 3.55 eV", "formation_energy_in_r2scan_ev": -3.51, "correction_included_in_hse06_ev": 0.15, "bonds_of_the_added_Na": "O at 2.03, O at 2.08, O at 2.20, O at 2.22, O at 2.44 Å", "unpaired_electrons_tried_in_either_method": [0], "starts": {"HSE06": 1, "r²SCAN": 7}, "largest_force_ev_per_angstrom": 0.029, "relaxed_positions_of_atoms_that_moved_over_0.15_angstrom": {"O4": [4.39, 8.17, 8.53], "O6": [2.27, 3.51, 6.39], "O13": [1.17, 10.89, 2.31], "O14": [10.35, 5.12, 1.91], "O15": [5.47, 8.43, 6.06], "O17": [10.38, 3.8, 10.72], "O20": [3.59, 6.65, 1.51], "O21": [10.46, 7.3, 6.71], "O24": [3.75, 7.11, 4.84], "O27": [0.5, 2.38, 2.92], "O32": [8.13, 3.5, 2.48], "O34": [9.54, 1.48, 0.95], "O35": [2.46, 6.31, 6.75], "O36": [9.43, 0.48, 9.64], "O41": [3.16, 5.01, 3.92], "O43": [1.32, 1.39, 5.33], "O46": [3.36, 2.13, 3.73], "O48": [7.13, 8.43, 8.72], "O49": [8.94, 9.23, 10.69], "O64": [6.09, 2.21, 3.38], "Ti82": [3.95, 7.58, 6.72], "Ti84": [1.82, 1.23, 3.58], "Ti87": [8.15, 10.21, 8.87], "Ti88": [0.45, 3.36, 6.32], "Ti94": [0.17, 8.47, 9.92], "Ti96": [5.98, 7.24, 9.16], "Ti98": [4.05, 5.01, 0.91], "Ti99": [9.72, -0.35, 0.88], "Ti102": [9.74, 3.15, 1.8], "Ti104": [6.46, 3.21, 1.84], "Ti105": [2.14, 6.11, 4.83], "Ti108": [10.15, 2.15, 9.59], "Na109": [1.58, 4.16, 2.97]}}, {"charge": "0", "unpaired_electrons": 1, "carriers": "some trapped elsewhere in the film", "lowest_of_the_charges_tried_at_fermi_levels": "above 3.55 eV", "formation_energy_in_r2scan_ev": -0.67, "bonds_of_the_added_Na": "O at 2.02, O at 2.08, O at 2.19, O at 2.23, O at 2.42 Å", "atoms_with_most_spin": [{"atom": "Ti73", "spin": 0.84, "from_the_added_atom_angstrom": 3.4, "bonds": "O at 1.98, O at 2.03, O at 2.05, O at 2.06, O at 2.11, O at 2.13 Å"}], "unpaired_electrons_tried_in_either_method": [1], "starts": {"HSE06": 2, "r²SCAN": 21}, "largest_force_ev_per_angstrom": 0.012, "relaxed_positions_of_atoms_that_moved_over_0.15_angstrom": {"O4": [4.39, 8.18, 8.55], "O6": [2.27, 3.53, 6.39], "O13": [1.23, 10.94, 2.29], "O14": [10.32, 5.06, 1.85], "O15": [5.46, 8.44, 6.08], "O17": [10.39, 3.77, 10.67], "O20": [3.58, 6.65, 1.47], "O21": [10.46, 7.31, 6.68], "O24": [3.79, 7.06, 4.89], "O27": [0.5, 2.39, 2.91], "O30": [0.54, 6.98, 0.61], "O32": [8.13, 3.47, 2.47], "O34": [9.56, 1.46, 0.93], "O35": [2.45, 6.32, 6.75], "O36": [9.42, 0.45, 9.63], "O40": [3.82, 10.37, 10.14], "O41": [3.15, 5.02, 3.88], "O43": [1.31, 1.41, 5.33], "O46": [3.36, 2.14, 3.73], "O48": [7.13, 8.43, 8.73], "O49": [8.96, 9.21, 10.72], "O66": [9.64, 9.11, 8.35], "O71": [8.99, 6.31, 3.92], "Ti82": [3.94, 7.58, 6.74], "Ti84": [1.82, 1.23, 3.58], "Ti87": [8.17, 10.22, 8.88], "Ti94": [0.19, 8.44, 9.96], "Ti96": [5.99, 7.24, 9.17], "Ti98": [4.05, 5.01, 0.93], "Ti99": [9.73, -0.37, 0.89], "Ti102": [9.74, 3.15, 1.78], "Ti104": [6.45, 3.19, 1.83], "Ti105": [2.13, 6.11, 4.83], "Ti108": [10.16, 2.14, 9.58], "Na109": [1.54, 4.19, 2.96]}}]}